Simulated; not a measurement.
{"formula": "ZrAl2", "space_group": "P6_3/mmc", "property": "Bader charges", "method": {"name": "r²SCAN, with Bader's analysis of the density", "program": "our DFT code", "known_error": "In our tests on over 100 crystals, our DFT code's and VASP's mean charges of an element differed by 0.01 e in the median, and by about 0.3 e at most, in perchlorates, where our DFT code's match a calculation with all the electrons."}, "notes": ["Sites are numbered by element in the order of the structure's list, and are given only where an element's atoms differ by 0.05 e or more.", "A Bader charge is not an oxidation state: in a salt it's usually smaller, and in an alloy it also counts how the atoms share the space.", "Our own script averages the atoms' charges, and gives any maximum of the density on a bond between two like atoms of a non-metal or metalloid to those atoms.", "Electrons between the atoms, as in an electride, count as an atom's unless the density has a maximum there."], "caution": "The crystal's structure or ground state is in some doubt; see the notes after the results.", "structure": {"cell": {"a": 5.282, "c": 8.729}, "sites": [["Zr", "4f", "1/3", "2/3", 0.0646], ["Al", "2a", 0, 0, 0], ["Al", "6h", 0.8292, 0.6584, 0.25]], "relaxed_in": "r²SCAN", "starting_structure": "a calculated one from the Materials Project"}, "values": {"mean_charges_e": {"Zr": 0.96, "Al": -0.48}, "charges_of_unlike_sites_e": {"Al1": -0.32, "Al2": -0.53}, "mean_basin_volumes_Å3": {"Zr": 17.4, "Al": 17.7}}, "ground_state": {"method": "r²SCAN", "program": "our DFT code", "energy_above_hull_meV_per_atom": 0, "magnetic_order": "none"}, "notes_on_the_results": {"notes": ["The remaining notes are on the crystal's structure and ground state.", "Learned potentials relaxed some other structures of this formula and put them higher, and DFT didn't calculate them, so one may still be lower."]}, "run_times": {"this_property": ["Our DFT code, r²SCAN single point with Bader charges (12 atoms, 600 k-points): 19 s on 4 vCPUs (AMD EPYC)."]}}